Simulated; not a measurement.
{"formula": "Sr2CaWO6", "space_group": "P2_1/c", "property": "a calculation that gave no result", "of": "the paramagnet's gap, local moments and mass enhancement, from its d electrons' repulsion", "method": {"name": "DFT+DMFT, starting from the crystal as relaxed in r²SCAN", "program": "Quantum ESPRESSO 7.5", "settings": {"double_counting": "following", "bands": "pbesol", "kelvin": 600, "anion_u": true}, "in_general": "Dynamical mean-field theory solves open d shells' density–density repulsion by quantum Monte Carlo, without magnetic order, spin–orbit coupling or correlations between atoms. It starts from DFT, with a fixed U lowering anions' p levels. U is from linear response (±0.5 eV), and J 70% of the atom's. Gaps are mostly within 1 eV of measurement (Fe₂O₃'s is nearly doubled), γ within about threefold. Some Mott insulators stay metallic. This calculation starts from PBEsol's bands. In our tests its gaps on r²SCAN's and PBEsol's bands differed by up to about 0.8 eV, either way. On r²SCAN's its γ was lower in 9 of 10 metals, typically by 15%, and so further below measurement in 8. On r²SCAN's bands over a third of the high-spin oxides of Mn, Fe and Co didn't settle, and so got no values. On PBEsol's, the fluoride MnF₂'s gap is 2 to 4 eV too narrow. Quantum ESPRESSO gives the bands and U. TRIQS gives the orbitals and lattice sums, and w2dynamics the Monte Carlo, which TRIQS repeats. Our own scripts run the loop, fit the self-energy, and derive gaps, masses and γ."}, "notes": ["Its times may leave out other runs that it had begun."], "structure": {"cell": {"a": 5.759, "b": 5.876, "c": 10.026, "beta": 125.22}, "sites": [["Sr", "4e", 0.2391, 0.0426, 0.7485], ["Ca", "2a", 0, 0, 0], ["W", "2d", 0.5, 0, 0.5], ["O", "4e", 0.1918, 0.1874, 0.4602], ["O", "4e", 0.2691, 0.7325, 0.4524], ["O", "4e", 0.3557, 0.0271, 0.2733]], "relaxed_in": "r²SCAN", "starting_structure": "a measured one from the Crystallography Open Database"}, "notes_on_the_results": {"notes": ["In PBEsol without spin, the d shell of W has under 0.25 states in the nearest 1.5 eV of the filled bands or of the empty ones. That is this method's cut-off, so it finds no open shell to correlate."]}, "run_times": {"this_calculation": ["Quantum ESPRESSO, PBEsol ground state with its orbital projections (20 atoms): 63 s on 16 vCPUs (AMD EPYC)."]}}